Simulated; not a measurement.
{"formula": "Sc2MnNiGa4", "space_group": "Amm2", "property": "orbital make-up of the electronic states", "method": {"name": "r²SCAN, with Löwdin's projections of the states", "program": "our DFT code", "known_error": "In our tests on 61 crystals, our DFT code and VASP agreed within 0.05 eV on a centre and 1 point on a share nine times in ten, but another choice of orbitals often changes a share by 10 to 60% of itself, and typically moves a centre by 0.1 eV, or by 0.3 for an early metal's d and 0.7 for a metal's p."}, "notes": ["Our DFT code projects the states on free atoms' orbitals, made orthogonal by Löwdin's method, and our own script averages over energy, so counts and shares are approximate.", "A shell's centre is the mean energy of the middle 80% of its filled states, over all its element's atoms, and its marks are the means around their 10% and 90% points. Its count includes its share of the bonds, so a formally empty shell has one too.", "Energies are from the Fermi level, and states are counted down to −12 eV, or −17 for Sc 3d, Ga 4s and Ga 4p. A shell may have gaps between its marks, so its centre is a mean and needn't be a level. Weight in a distant band can pull a mark far out, and the centre too.", "Densities of states are of both spins, and are converged to about 5%, except beside narrow peaks and in dips. Those at the Fermi level are averaged over about 0.1 eV, so beside a steep edge they take in its tail.", "The rest of the states lies in shells that aren't named, such as most elements' outer s, or in no orbital, as between the atoms. Most metals' empty p shells aren't projected on, so their neighbours' counts and shares take in part of that weight.", "The d shell of Sc is wide enough to take in part of the neighbours' states, so its weight in the filled states and at the Fermi level can be too high.", "The remaining notes are on the crystal's structure and ground state.", "r²SCAN can give a metal moments that are too large, or that the real one lacks, and can choose the wrong order."], "structure": {"cell": {"a": 6.333, "b": 4.132, "c": 9.834}, "sites": [["Sc", "2a", 0, 0, 0], ["Sc", "2b", 0.5, 0, 0.1559], ["Mn", "2a", 0, 0, 0.284], ["Ni", "2b", 0.5, 0, 0.8745], ["Ga", "4c", 0.2071, 0, 0.7085], ["Ga", "4c", 0.306, 0, 0.448]], "relaxed_in": "r²SCAN", "starting_structure": "a calculated one from the Open Quantum Materials Database"}, "values": {"filled_shells": {"Sc 3d": {"electrons_per_atom": 1.9, "centre_eV": -1.95, "lower_mark_eV": -5.9, "upper_mark_eV": -0.4}, "Mn 3d": {"electrons_per_atom": 5.6, "centre_eV": -2.94, "lower_mark_eV": -4.3, "upper_mark_eV": -1.0}, "Ni 3d": {"electrons_per_atom": 8.9, "centre_eV": -2.02, "lower_mark_eV": -3.1, "upper_mark_eV": -1.0}, "Ga 4s": {"electrons_per_atom": 1.1, "centre_eV": -6.87, "lower_mark_eV": -9.5, "upper_mark_eV": -2.6}, "Ga 4p": {"electrons_per_atom": 2.5, "centre_eV": -3.17, "lower_mark_eV": -7.4, "upper_mark_eV": -0.8}}, "states_at_the_fermi_level_per_eV_per_atom": 0.31, "mean_states_per_eV_per_atom_in_ranges_from_the_fermi_level": {"−1.5 to 0 eV": 0.64, "−0.3 to 0 eV": 0.35, "0 to 0.3 eV": 0.39, "0 to 1.5 eV": 0.58}, "shares_at_the_fermi_level_percent": {"Sc 3d": 37, "Ga 4p": 25, "Mn 3d": 18, "Ni 3d": 13, "Ga 4s": 3, "the rest": 6}, "states_at_the_fermi_level_per_eV_per_atom_of_its_element": {"Sc 3d": 0.46, "Mn 3d": 0.44, "Ni 3d": 0.32, "Ga 4s": 0.019, "Ga 4p": 0.15}}, "ground_state": {"method": "r²SCAN", "program": "our DFT code", "energy_above_hull_meV_per_atom": 58, "magnetic_order": "antiferromagnetic"}, "notes_on_the_results": {"notes": ["Within 1.5 eV of the Fermi level the density of states, per eV and atom and averaged over about 0.1 eV, is highest (0.94) at the lower end of that range. Within 1.5 eV of the Fermi level it is lowest (0.31) at the Fermi level."]}, "run_times": {"this_property": ["Our DFT code, r²SCAN single point with density of states (16 atoms, 243 k-points, 1,734-point k-mesh for the density of states, spin-polarised): 5.9 min on 16 vCPUs (Intel Xeon)."]}}